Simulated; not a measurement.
{"formula": "V2PtSi2", "space_group": "P4/mbm", "property": "magnetic ground state among collinear orders", "method": {"name": "r²SCAN", "program": "dft", "known_error": "On metals of V to Ni other than oxides and halides in our tests, it told rightly whether a magnet has a net moment or is an antiferromagnet in 82 of 96, made strong magnets' net moments 14% too large on average, and gave moments to 13 of 22 that have no magnetic order. Its competing phases and elements may have used any of our builds. Put on one zero, their energies agreed within 0.13 meV per atom in nine of ten, but about one magnetic run in fifty ended in another state."}, "notes": ["The moments are spins alone, and a site's is that within a sphere whose radius is about 0.4 of its atom's shortest bond.", "The values with spin–orbit coupling rest on a further run, with no atom moved and the spins started along c. All the others leave it out.", "Plain r²SCAN's moments in the antiferromagnetic metals that we tested were about right where the measured ones are large, but 1 to 2 μB too high where those are about 2 μB or less. Plain r²SCAN also gives moments, small or large, to many metals that have no magnetic order.", "r²SCAN's large moments on V made several metals' volumes over 5% too large in our tests."], "caution": "Some of these results are doubtful; see the notes after them.", "values": {"magnetic_order": "antiferromagnetic", "kind_of_order_is_decided_in_this_method": true, "net_moment_μB_per_formula_unit": 0.0, "site_moments_μB": {"V": [1.72, -1.72]}, "with_spin_orbit": {"sizes_of_spin_moments_μB": {"V": 1.71}}, "without_it_on_the_same_k_points": {"sizes_of_spin_moments_μB": {"V": 1.72}}, "list_of_orders": [{"order": "the ground state's order (spins opposed in none of the V–V pairs at 2.84 Å, all at 3.23 Å and all at 3.78 Å)", "energy_meV_per_magnetic_atom": -163}, {"order": "spins opposed in none of the V–V pairs at 2.84 Å, all at 3.23 Å and none at 3.78 Å", "energy_meV_per_magnetic_atom": -60}, {"order": "spins opposed in all of the V–V pairs at 2.84 Å, half at 3.23 Å and none at 3.78 Å", "energy_meV_per_magnetic_atom": -33}, {"order": "spins opposed in none of the V–V pairs at 2.84 Å, none at 3.23 Å and all at 3.78 Å (1.4 μB on V)", "energy_meV_per_magnetic_atom": -24}, {"order": "parallel spins (1.2 μB on V)", "energy_meV_per_magnetic_atom": 0}]}, "structure": {"cell": {"a": 6.109, "c": 3.777}, "sites": [["V", "4g", 0.1646, 0.6646, 0], ["Pt", "2b", 0, 0, 0.5], ["Si", "4h", 0.367, 0.867, 0.5]], "relaxed_in": "r²SCAN", "starting_structure": "a calculated one from the Alexandria database"}, "ground_state": {"method": "r²SCAN", "program": "dft", "energy_above_hull_meV_per_atom": 58}, "notes_on_the_results": {"notes": ["By their coarse meshes of k-points, the list's energies can be several meV off.", "Spins are parallel out to 2.84 Å, and opposed in all of the V–V pairs at 3.23 Å and in all at 3.78 Å.", "This is the lowest state found from 24 collinear starts. The list's distances and energies, per V, are from rougher runs with fewer k-points, on one structure close to the final one. With the two compared states relaxed and with the full k-points, this state lies 145 meV per V below parallel spins. The list leaves out further states, from +74 up."]}}